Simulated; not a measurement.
{"formula": "Sc2NiPd", "space_group": "P4/mmm", "property": "electric field gradients and quadrupole couplings", "method": {"name": "r²SCAN", "program": "our DFT code", "known_error": "In our tests on 74 crystals, 83 quadrupole couplings of various elements lay typically 10% from the measured ones, and within 25% four times in five, though small ones can be far off."}, "notes": ["The gradients are for atoms at rest. Vzz is the tensor's principal value of largest size. A coupling is the size of eQVzz/h, for the isotope's tabulated quadrupole moment Q (Stone, IAEA, INDC(NDS)-0833, 2021).", "The gradient at Pd is what is left of large parts that cancel. In our repeats of gradients over 0.3 × 10²¹ V/m² that passed our other checks, our DFT code's and VASP's sizes differed by over a quarter at 3 of 36 sites of Pd and 12 of 55 of Pt.", "The gradient at Ni is less sure than the known error says. In our repeats of gradients over 0.3 × 10²¹ V/m² that passed our other checks, our DFT code's and VASP's sizes differed by over a quarter at 17 of 48 sites of Ni and 12 of 44 of Ir, against 4% of all others."], "caution": "Some of these results are doubtful; see the notes after them.", "values": {"sites": {"Sc": {"Vzz_1e21_V_per_m2": 0.21, "asymmetry": 0.86, "Vzz_axis": "at right angles to c", "isotope": "45Sc", "quadrupole_coupling_size_MHz": 1.12, "highest_NQR_line_MHz": 0.221}, "Ni": {"Vzz_1e21_V_per_m2": -0.53, "asymmetry": 0.0, "isotope": "61Ni", "quadrupole_coupling_size_MHz": 2.09, "highest_NQR_line_MHz": 1.04}, "Pd": {"Vzz_1e21_V_per_m2": 1.41, "asymmetry": 0.0, "isotope": "105Pd", "quadrupole_coupling_size_MHz": 22.5, "highest_NQR_line_MHz": 6.75}}}, "structure": {"cell": {"a": 4.561, "c": 3.233}, "sites": [["Sc", "2e", 0, 0.5, 0.5], ["Ni", "1a", 0, 0, 0], ["Pd", "1c", 0.5, 0.5, 0]], "relaxed_in": "r²SCAN", "starting_structure": "a calculated one from the Alexandria database"}, "ground_state": {"method": "r²SCAN", "program": "our DFT code", "energy_above_hull_meV_per_atom": 20, "magnetic_order": "none"}, "notes_on_the_results": {"notes": ["At Sc, a coarser mesh of k-points changes the gradient by 5%.", "At Ni and Pd, a coarser mesh of k-points may change the gradient by up to a quarter, or by 0.04 × 10²¹ V/m² where it is small.", "Where the asymmetry is near 1, Vzz's sign and axis say little.", "The remaining notes are on the crystal's structure and ground state.", "Another structure of this formula, one from Alexandria in space group P4/mmm too but with its atoms arranged differently, lies 19 meV per atom below the crystal."]}, "run_times": {"this_property": ["Our DFT code, r²SCAN single point with electric field gradients (4 atoms, 14,904 k-points): 18 s on 16 vCPUs (AMD EPYC).", "Our DFT code, r²SCAN single point with electric field gradients (4 atoms, 5,746 k-points): 22 s on 4 vCPUs (AMD EPYC).", "Together these used 6.3 vCPU-minutes."]}}